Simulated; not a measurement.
{"formula": "LiC5H3O4N2·H2O", "space_group": "P1", "property": "infrared spectrum", "method": {"name": "r²SCAN+rVV10, from the harmonic vibrations at Γ and the Born charges, with the response to a field in r²SCAN", "program": "dft", "known_error": "In our tests of r²SCAN on 200 measured infrared and Raman lines of 41 crystals, half of the frequencies were within 1.6% and nine in ten within 7%, soft ones worst, but no intensity was compared with a measurement."}, "notes": ["By symmetry, the optical modes are 51A, seen in both Raman and infrared spectra.", "Only a few kinds of bond are examined in naming a mode's motion, so it may also stretch others.", "The lines are at their harmonic, transverse frequencies. Stability away from Γ wasn't calculated. Intensities are areas, averaged over directions and for a mole of the formula as it's written. A relative one has the largest as 100. Only the main shares of the kinetic energy are given.", "Harmonic stretches of bonds to H lie several per cent above the real ones.", "The remaining notes are on the crystal's structure and ground state.", "The gap in r²SCAN+rVV10 is typically 20 to 30% too narrow, by our tests."], "caution": "Some of these results are doubtful; see the notes after them.", "values": {"infrared_active_lines": 51, "strongest_line_cm-1": 3119, "its_intensity_km_per_mol": 2037, "total_intensity_km_per_mol": 14046, "highest_polar_longitudinal_frequency_cm-1": 3571, "lines": [{"frequency_cm-1": 93, "symmetry": "A", "relative_intensity": 0, "raman_active": true, "kinetic_energy": "O 70%, C 21%", "motion": "turns C₅H₃O₄N₂ groups"}, {"frequency_cm-1": 110, "symmetry": "A", "relative_intensity": 0, "raman_active": true, "kinetic_energy": "O 74%"}, {"frequency_cm-1": 128, "symmetry": "A", "relative_intensity": 0, "raman_active": true, "kinetic_energy": "O 74%, C 19%", "motion": "turns C₅H₃O₄N₂ groups"}, {"frequency_cm-1": 144, "symmetry": "A", "relative_intensity": 0, "raman_active": true, "kinetic_energy": "O 88%"}, {"frequency_cm-1": 162, "symmetry": "A", "relative_intensity": 0, "raman_active": true, "kinetic_energy": "O 59%, C 24%"}, {"frequency_cm-1": 195, "symmetry": "A", "relative_intensity": 2, "raman_active": true, "kinetic_energy": "O 63%, C 20%", "motion": "bends C₅H₃O₄N₂ groups"}, {"frequency_cm-1": 215, "symmetry": "A", "relative_intensity": 0, "raman_active": true, "kinetic_energy": "O 67%, N 15%"}, {"frequency_cm-1": 223, "symmetry": "A", "relative_intensity": 0, "raman_active": true, "kinetic_energy": "N 41%, C 26%, O 22%", "motion": "bends C₅H₃O₄N₂ groups"}, {"frequency_cm-1": 240, "symmetry": "A", "relative_intensity": 0, "raman_active": true, "kinetic_energy": "O 41%, N 40%", "motion": "bends C₅H₃O₄N₂ groups"}, {"frequency_cm-1": 263, "symmetry": "A", "relative_intensity": 1, "raman_active": true, "kinetic_energy": "O 60%, N 21%", "motion": "bends C₅H₃O₄N₂ groups"}, {"frequency_cm-1": 281, "symmetry": "A", "relative_intensity": 2, "raman_active": true, "kinetic_energy": "O 82%", "motion": "shifts H₂O groups"}, {"frequency_cm-1": 364, "symmetry": "A", "relative_intensity": 2, "raman_active": true, "kinetic_energy": "O 66%, Li 18%", "motion": "bends C₅H₃O₄N₂ groups"}, {"frequency_cm-1": 394, "symmetry": "A", "relative_intensity": 0, "raman_active": true, "kinetic_energy": "Li 46%, O 28%"}, {"frequency_cm-1": 424, "symmetry": "A", "relative_intensity": 10, "raman_active": true, "kinetic_energy": "Li 44%, O 35%"}, {"frequency_cm-1": 458, "symmetry": "A", "relative_intensity": 8, "raman_active": true, "kinetic_energy": "O 45%, Li 32%", "motion": "bends C₅H₃O₄N₂ groups"}, {"frequency_cm-1": 466, "symmetry": "A", "relative_intensity": 4, "raman_active": true, "kinetic_energy": "Li 51%, O 25%"}, {"frequency_cm-1": 528, "symmetry": "A", "relative_intensity": 1, "raman_active": true, "kinetic_energy": "C 76%", "motion": "bends C₅H₃O₄N₂ groups"}, {"frequency_cm-1": 547, "symmetry": "A", "relative_intensity": 6, "raman_active": true, "kinetic_energy": "Li 45%, O 35%"}, {"frequency_cm-1": 573, "symmetry": "A", "relative_intensity": 5, "raman_active": true, "kinetic_energy": "C 31%, O 28%, N 17%", "motion": "bends C₅H₃O₄N₂ groups"}, {"frequency_cm-1": 579, "symmetry": "A", "relative_intensity": 15, "raman_active": true, "kinetic_energy": "H 64%", "motion": "turns H₂O groups"}, {"frequency_cm-1": 624, "symmetry": "A", "relative_intensity": 4, "raman_active": true, "kinetic_energy": "O 37%, C 29%, H 18%", "motion": "bends C₅H₃O₄N₂ groups"}, {"frequency_cm-1": 663, "symmetry": "A", "relative_intensity": 1, "raman_active": true, "kinetic_energy": "O 38%, C 37%", "motion": "bends C₅H₃O₄N₂ groups"}, {"frequency_cm-1": 703, "symmetry": "A", "relative_intensity": 3, "raman_active": true, "kinetic_energy": "H 70%, C 24%"}, {"frequency_cm-1": 744, "symmetry": "A", "relative_intensity": 1, "raman_active": true, "kinetic_energy": "C 49%, H 42%", "motion": "bends C₅H₃O₄N₂ groups"}, {"frequency_cm-1": 757, "symmetry": "A", "relative_intensity": 8, "raman_active": true, "kinetic_energy": "C 62%, H 20%", "motion": "bends C₅H₃O₄N₂ groups"}, {"frequency_cm-1": 786, "symmetry": "A", "relative_intensity": 9, "raman_active": true, "kinetic_energy": "H 76%", "motion": "turns H₂O groups"}, {"frequency_cm-1": 790, "symmetry": "A", "relative_intensity": 5, "raman_active": true, "kinetic_energy": "O 58%, C 36%", "motion": "bends C₅H₃O₄N₂ groups"}, {"frequency_cm-1": 810, "symmetry": "A", "relative_intensity": 2, "raman_active": true, "kinetic_energy": "C 67%, H 24%", "motion": "bends C₅H₃O₄N₂ groups"}, {"frequency_cm-1": 864, "symmetry": "A", "relative_intensity": 0, "raman_active": true, "kinetic_energy": "C 52%, H 44%", "motion": "bends C₅H₃O₄N₂ groups"}, {"frequency_cm-1": 895, "symmetry": "A", "relative_intensity": 10, "raman_active": true, "kinetic_energy": "H 88%", "motion": "bends C₅H₃O₄N₂ groups"}, {"frequency_cm-1": 923, "symmetry": "A", "relative_intensity": 10, "raman_active": true, "kinetic_energy": "H 89%", "motion": "bends C₅H₃O₄N₂ groups"}, {"frequency_cm-1": 952, "symmetry": "A", "relative_intensity": 2, "raman_active": true, "kinetic_energy": "C 38%, N 36%"}, {"frequency_cm-1": 1030, "symmetry": "A", "relative_intensity": 2, "raman_active": true, "kinetic_energy": "N 40%, C 36%"}, {"frequency_cm-1": 1069, "symmetry": "A", "relative_intensity": 0, "raman_active": true, "kinetic_energy": "N 43%, H 27%, C 18%"}, {"frequency_cm-1": 1143, "symmetry": "A", "relative_intensity": 0, "raman_active": true, "kinetic_energy": "H 49%, C 30%"}, {"frequency_cm-1": 1257, "symmetry": "A", "relative_intensity": 2, "raman_active": true, "kinetic_energy": "C 57%, N 26%, H 16%", "motion": "stretches C–N antisymmetrically"}, {"frequency_cm-1": 1334, "symmetry": "A", "relative_intensity": 2, "raman_active": true, "kinetic_energy": "H 51%, C 35%", "motion": "bends C₅H₃O₄N₂ groups"}, {"frequency_cm-1": 1393, "symmetry": "A", "relative_intensity": 40, "raman_active": true, "kinetic_energy": "C 53%, O 38%", "motion": "stretches C–O symmetrically"}, {"frequency_cm-1": 1440, "symmetry": "A", "relative_intensity": 11, "raman_active": true, "kinetic_energy": "C 58%, H 20%"}, {"frequency_cm-1": 1469, "symmetry": "A", "relative_intensity": 16, "raman_active": true, "kinetic_energy": "H 53%, C 23%", "motion": "bends C₅H₃O₄N₂ groups"}, {"frequency_cm-1": 1533, "symmetry": "A", "relative_intensity": 10, "raman_active": true, "kinetic_energy": "C 42%, N 30%, H 18%"}, {"frequency_cm-1": 1632, "symmetry": "A", "relative_intensity": 0, "raman_active": true, "kinetic_energy": "C 79%", "motion": "stretches C–C"}, {"frequency_cm-1": 1636, "symmetry": "A", "relative_intensity": 92, "raman_active": true, "kinetic_energy": "C 48%, H 32%, O 18%", "motion": "stretches C–O antisymmetrically"}, {"frequency_cm-1": 1668, "symmetry": "A", "relative_intensity": 14, "raman_active": true, "kinetic_energy": "C 66%, O 15%", "motion": "stretches C–O antisymmetrically"}, {"frequency_cm-1": 1703, "symmetry": "A", "relative_intensity": 5, "raman_active": true, "kinetic_energy": "H 60%, C 28%", "motion": "bends H₂O groups"}, {"frequency_cm-1": 1741, "symmetry": "A", "relative_intensity": 70, "raman_active": true, "kinetic_energy": "C 59%, O 22%", "motion": "stretches C–O"}, {"frequency_cm-1": 3119, "symmetry": "A", "relative_intensity": 100, "raman_active": true, "kinetic_energy": "H 92%", "motion": "stretches N–H"}, {"frequency_cm-1": 3219, "symmetry": "A", "relative_intensity": 28, "raman_active": true, "kinetic_energy": "H 92%", "motion": "stretches C–H"}, {"frequency_cm-1": 3222, "symmetry": "A", "relative_intensity": 77, "raman_active": true, "kinetic_energy": "H 92%", "motion": "stretches N–H"}, {"frequency_cm-1": 3393, "symmetry": "A", "relative_intensity": 60, "raman_active": true, "kinetic_energy": "H 94%", "motion": "stretches O–H"}, {"frequency_cm-1": 3557, "symmetry": "A", "relative_intensity": 44, "raman_active": true, "kinetic_energy": "H 94%", "motion": "stretches O–H"}]}, "structure": {"cell": {"a": 4.912, "b": 5.221, "c": 6.661, "alpha": 88.79, "beta": 78.18, "gamma": 78.93}, "sites": [["Li", "1a", 0.0007, 0.0003, 0.0029], ["C", "1a", 0.3885, 0.2966, 0.741], ["C", "1a", 0.6463, 0.2141, 0.387], ["C", "1a", 0.7614, 0.5241, 0.6031], ["C", "1a", 0.8115, 0.4026, 0.4173], ["C", "1a", 0.9214, 0.7272, 0.6542], ["O", "1a", 0.1267, 0.7713, 0.5199], ["O", "1a", 0.1964, 0.2592, 0.8818], ["O", "1a", 0.3054, 0.7877, 0.1178], ["O", "1a", 0.6753, 0.0913, 0.2235], ["O", "1a", 0.8339, 0.8317, 0.8277], ["N", "1a", 0.4446, 0.1701, 0.5542], ["N", "1a", 0.5569, 0.4699, 0.7596], ["H", "1a", 0.232, 0.7457, 0.2608], ["H", "1a", 0.3216, 0.0331, 0.5415], ["H", "1a", 0.4466, 0.8915, 0.1306], ["H", "1a", 0.5104, 0.5739, 0.8962], ["H", "1a", 0.9727, 0.4434, 0.2906]], "relaxed_in": "r²SCAN+rVV10", "starting_structure": "a measured one from the Crystallography Open Database"}, "ground_state": {"method": "r²SCAN+rVV10", "program": "dft", "energy_above_hull_meV_per_atom": 84, "magnetic_order": "none"}, "notes_on_the_results": {"notes": ["The second strongest line, at 1636 cm⁻¹, is 92% as strong as the strongest, so a small error could make them change places.", "The Born charges, as means over directions and each element's atoms, are 1.20 for Li, 1.00 for C, −1.35 for O, −1.07 for N and 0.55 for H. A line's dipole needn't follow from the mean Born charges, since their principal values run from 0.94 to 1.52 for Li, from −1.47 to 3.03 for C, from −2.85 to −0.58 for O, from −1.80 to −0.29 for N and from 0.11 to 1.42 for H."]}, "run_times": {"this_property": ["r²SCAN+rVV10 finite-difference Γ-point phonons with their ground state (18 atoms, 60 k-points): 1.8 min on 16 vCPUs (AMD EPYC).", "r²SCAN DFPT permittivity and Born charges with their ground state (18 atoms, 60 k-points, further k-points of its own for the field's response): 13 s on 16 vCPUs (AMD EPYC).", "Together these used 33 vCPU-minutes."]}}